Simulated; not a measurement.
{"formula": "Ca3Cu2Zn2P4", "space_group": "P-3m1", "property": "elastic stiffness", "method": {"name": "r²SCAN, from the stresses under strains of about 1% with the atoms relaxed, at 0 K", "program": "dft", "known_error": "In our tests of r²SCAN on semiconductors and insulators without moments, the bulk modulus was typically 6% from the measured one (167 crystals), and the shear modulus 4%, mostly too high (57)."}, "notes": ["The constants are the independent ones, in Voigt's notation, with x along a and y in the plane of a and b.", "The first three moduli are a polycrystal's, as Hill's means of Reuss's and Voigt's bounds, and they give the sound speeds and the Debye temperature. The hydrostatic bulk modulus is a single crystal's, in the limit of zero pressure. The minimum conductivity is Cahill's estimate of what vibrations alone would carry in the same solid fully disordered, at high temperature, and isn't the crystal's.", "An elastically stable crystal can still have unstable vibrations."], "caution": "The crystal's structure or ground state is in some doubt; see the notes after the results.", "values": {"bulk_modulus_GPa": 77.9, "shear_modulus_GPa": 54.1, "young_modulus_GPa": 132, "poisson_ratio": 0.22, "elastically_stable": true, "elastic_constants_GPa": {"C11": 183, "C12": 44.8, "C13": 35.4, "C33": 120, "C44": 42.9, "C14": -2.6}, "density_g_per_cm3": 4.07, "hydrostatic_bulk_modulus_GPa": 76.1, "bulk_modulus_bounds_GPa": [76.1, 79.6], "shear_modulus_bounds_GPa": [52.6, 55.6], "universal_anisotropy_index": 0.34, "bulk_over_shear_modulus": 1.44, "young_moduli_along_x_y_z_GPa": [165, 165, 109], "linear_compressibilities_along_x_y_z_per_TPa": [3.41, 3.41, 6.31], "longitudinal_sound_speed_km_per_s": 6.07, "transverse_sound_speed_km_per_s": 3.65, "mean_sound_speed_km_per_s": 4.03, "debye_temperature_K": 453, "minimum_lattice_thermal_conductivity_W_per_m_K": 1.1}, "structure": {"cell": {"a": 4.014, "c": 14.674}, "sites": [["Ca", "1a", 0, 0, 0], ["Ca", "2c", 0, 0, 0.268], ["Cu", "2d", "1/3", "2/3", 0.1352], ["Zn", "2d", "1/3", "2/3", 0.562], ["P", "2d", "1/3", "2/3", 0.3903], ["P", "2d", "1/3", "2/3", 0.8658]], "relaxed_in": "r²SCAN", "starting_structure": "a measured one from the Crystallography Open Database"}, "ground_state": {"method": "r²SCAN", "program": "dft", "energy_above_hull_meV_per_atom": 0, "magnetic_order": "none"}, "notes_on_the_results": {"notes": ["The remaining notes are on the crystal's structure and ground state.", "In r²SCAN, a gap as narrow as this crystal's is often half the real one, or less."]}, "run_times": {"this_property": ["r²SCAN relaxation in a fixed cell for the elastic constants, 4 runs (11 atoms, 784 k-points): from 72 s (4 steps) to 1.9 min (5 steps) on 16 vCPUs (AMD EPYC), summing to 6.3 min."]}}